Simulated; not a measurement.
{"formula": "Zr2MoB2", "space_group": "P4/mbm", "property": "optical response and colour of a metal", "method": {"name": "r²SCAN", "program": "dft", "known_error": "In our tests on 21 metals, its reflectance near 633 nm missed the measured one by 4 percentage points in the median, but by 19 to 28 in copper, TiN and AuAl₂, and in an earlier test by 38 in VN."}, "notes": ["The spectrum is that of independent particles, without local fields or spin–orbit coupling. The free electrons' damping isn't calculated, but taken as 0.1 eV. The transitions between bands are smeared by 0.1 eV, and their lifetimes, which would smooth peaks and dips, are left out.", "A reflectance is a flat surface's at normal incidence, and the colour is that of its mirror reflection in daylight. They and ε are means over polarisations. The film is free-standing and has that mean ε, and the sunlight is AM1.5G. The sphere is far smaller than the wavelength, and a value for a range is a mean over photon energy. The dip is the lowest clear local minimum from 390 to 750 nm, and its place is only rough.", "The lowest plasmon is taken as the first energy at which ε₁ rises through zero with an ε₂ under 2, or under 5 if that zero is sharp. The strongest peak of energy loss can lie far higher. Over 8 eV ε₁ often grazes zero, so the plasmon can be many eV wide, and another zero could have counted. Its energy hasn't been tested against measurement."], "values": {"unscreened_plasma_energy_of_free_electrons_eV": 4.55, "least_unscreened_plasma_energy_over_polarisations_eV": 3.87, "polarisation_of_plasmon_and_onset": "along c", "lowest_plasmon_eV": 20.19, "interband_onset_eV": null, "reflectance_percent": {"450 nm": 49, "550 nm": 45, "633 nm": 46, "650 nm": 48}, "permittivity_at_633_nm": {"ε1": 1.9, "ε2": 14}, "dip_in_reflectance": {"wavelength_nm": 580, "reflectance_percent": 44}, "interband_ε2": {"0.5 eV": 62, "0.75 eV": 43, "1 eV": 36, "1.25 eV": 29, "1.5 eV": 20, "2 eV": 13, "3 eV": 19, "5 eV": 11}, "colour_CIELAB": {"L*": 73, "a*": 2, "b*": -4, "C*": 5}, "sunlight_absorbed_by_an_opaque_piece_percent": 43, "daylight_through_a_10_nm_film_percent": 29, "width_of_hyperbolic_range_eV": 0.0, "absorption_of_a_small_sphere_in_water_um2_per_um3": {"400 to 700 nm": 13, "700 to 1350 nm": 5.6}, "mean_interband_ε2_from_800_to_2500_nm": 36}, "structure": {"cell": {"a": 6.342, "c": 3.419}, "sites": [["Zr", "4g", 0.1852, 0.6852, 0], ["Mo", "2b", 0, 0, 0.5], ["B", "4h", 0.399, 0.899, 0.5]], "relaxed_in": "r²SCAN", "starting_structure": "a calculated one from the Alexandria database"}, "ground_state": {"method": "r²SCAN", "program": "dft", "energy_above_hull_meV_per_atom": 70, "magnetic_order": "none"}, "notes_on_the_results": {"notes": ["The free electrons' plasma energy is 4.55 eV (3.9 across c and 5.7 along c). The plasmon is given for light polarised along c, where the crystal conducts best. That polarisation's ε₁ first rises through zero at 2.11 eV, but with an ε₂ of 12 that is too damped to count as a plasmon. The lowest zero that is sharp, or has little loss, is the plasmon at 20.19 eV.", "Up to 8 eV, the mean ε₂ of the transitions between bands has a local peak of 20 at 2.8 eV. For light polarised along c, the ε₂ of the transitions between bands is already over 1 at 0.3 eV, the lowest energy that is looked at, so no onset is given. A clear window, in which it stays under 1 just above the plasmon, is looked for only where the plasmon lies under 5 eV.", "At 633 nm, by axis, ε is 4.1 + 15i across c and −2.4 + 12i along c. Depending on the polarisation, it reflects 44% across c and 50% along c, a contrast of 6 points.", "The absorption of a small sphere of it in water has no strong, clear peak between 0.5 and 5 eV, but rises to 46 μm² per μm³ by 5 eV. The sphere's plasmon needs ε₁ near −3.5 and a small ε₂.", "From 1.54 eV to 2.10 eV, ε₁ is negative for one polarisation and positive for another, and that is the widest of several such stretches. But to count as hyperbolic it has to be larger in size than ε₂ in both, and no such range is 0.05 eV wide. Within that stretch it comes nearest at 1.94 eV, where ε is 3.6 + 15i across c and −2.8 + 12i along c."]}, "run_times": {"this_property": ["r²SCAN single point with independent-particle optics (10 atoms, 448 k-points, 112-point k-mesh for the optics, 120 bands, k·p interpolation between the k-points): 51 s on 4 vCPUs (AMD EPYC)."]}}